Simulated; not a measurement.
{"formula": "Ag5Al7", "space_group": "Amm2", "property": "electric field gradients and quadrupole couplings", "method": {"name": "r²SCAN", "program": "dft", "known_error": "In our tests on 74 crystals, 83 quadrupole couplings of various elements lay typically 10% from the measured ones, and within 25% four times in five, though small ones can be far off."}, "notes": ["The gradients are for atoms at rest. Vzz is the tensor's principal value of largest size. A coupling is the size of eQVzz/h, for the isotope's tabulated quadrupole moment Q (Stone, IAEA, INDC(NDS)-0833, 2021). A site's number counts its element's sites in the structure's order."], "caution": "Some of these results are doubtful; see the notes after them.", "values": {"sites": {"Ag1": {"Vzz_1e21_V_per_m2": -1.8, "asymmetry": 0.41}, "Ag2": {"Vzz_1e21_V_per_m2": -3.06, "asymmetry": 0.17}, "Ag3": {"Vzz_1e21_V_per_m2": -1.67, "asymmetry": 0.45}, "Ag4": {"Vzz_1e21_V_per_m2": -1.65, "asymmetry": 0.82}, "Al1": {"Vzz_1e21_V_per_m2": 0.83, "asymmetry": 0.86, "Vzz_axis": "along b (towards a neighbouring Al)", "isotope": "27Al", "quadrupole_coupling_size_MHz": 2.94, "highest_NQR_line_MHz": 0.796}, "Al2": {"Vzz_1e21_V_per_m2": 1.58, "asymmetry": 0.55, "Vzz_axis": "along b (towards a neighbouring Ag)", "isotope": "27Al", "quadrupole_coupling_size_MHz": 5.6, "highest_NQR_line_MHz": 1.6}, "Al3": {"Vzz_1e21_V_per_m2": 0.57, "asymmetry": 0.97, "isotope": "27Al", "quadrupole_coupling_size_MHz": 2.03, "highest_NQR_line_MHz": 0.539}, "Al4": {"Vzz_1e21_V_per_m2": -1.1, "asymmetry": 0.73, "Vzz_axis": "along c (along its bonds to Ag and Al)", "isotope": "27Al", "quadrupole_coupling_size_MHz": 3.92, "highest_NQR_line_MHz": 1.08}, "Al5": {"Vzz_1e21_V_per_m2": -0.75, "asymmetry": 0.66, "Vzz_axis": "along its bonds to Ag and Al", "isotope": "27Al", "quadrupole_coupling_size_MHz": 2.67, "highest_NQR_line_MHz": 0.746}}}, "structure": {"cell": {"a": 3.932, "b": 6.016, "c": 16.64}, "sites": [["Ag", "2a", 0, 0, 0], ["Ag", "2a", 0, 0, 0.1712], ["Ag", "2a", 0, 0, 0.5025], ["Ag", "4e", 0.5, 0.2489, 0.4085], ["Al", "2a", 0, 0, 0.3337], ["Al", "2a", 0, 0, 0.6651], ["Al", "2a", 0, 0, 0.8328], ["Al", "4e", 0.5, 0.2448, 0.745], ["Al", "4e", 0.5, 0.2465, 0.0782]], "relaxed_in": "r²SCAN", "starting_structure": "a calculated one from the Alexandria database"}, "ground_state": {"method": "r²SCAN", "program": "dft", "energy_above_hull_meV_per_atom": 36, "magnetic_order": "none"}, "notes_on_the_results": {"notes": ["By Löwdin's projections, Al1's p orbital along the axis of Vzz holds 0.73 electrons, and the two across it 0.85 each on average; Al2's p orbital along the axis of Vzz holds 0.71 electrons, and the two across it 0.75 each on average; Al4's p orbital along the axis of Vzz holds 0.81 electrons, and the two across it 0.72 each on average. These counts move charge from anions to cations, so they compare only between sites with like neighbours, and to about 0.03 electron. In our tests an imbalance of under 0.2 electron followed the gradient poorly.", "At Ag1, Ag2, Ag3 and Ag4, a coarser mesh of k-points may change the gradient by up to a quarter, or by 0.04 × 10²¹ V/m² where it is small.", "Where the asymmetry is near 1, Vzz's sign and axis say little."]}, "run_times": {"this_property": ["r²SCAN single point with electric field gradients (12 atoms, 960 k-points): 16 s on 16 vCPUs (AMD EPYC).", "r²SCAN single point with electric field gradients (12 atoms, 432 k-points): 35 s on 4 vCPUs (AMD EPYC).", "r²SCAN single point (12 atoms, 432 k-points): 36 s on 4 vCPUs (AMD EPYC).", "Together these used 9.0 vCPU-minutes."]}}